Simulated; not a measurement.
{"formula": "CaZrSiO5", "space_group": "C2/c", "property": "surface energy and band edges", "of": {"face": "(1 1 0)", "termination": "O, with CaSiO at 1.43 Å beneath it as cut"}, "method": {"name": "r²SCAN on a slab", "program": "dft"}, "notes": ["The cut isn't flat, but goes round some atoms.", "The cut breaks 14.9 Ca–O (2.43 to 2.48 Å) and 5.0 Zr–O (2.12 Å) bonds per nm², for the two new faces together.", "The slab is bare and stoichiometric. A learned potential (PET-OMat) chose its cut and starting positions, from which r²SCAN relaxed it, with its middle held.", "The remaining notes are on the crystal's structure and ground state.", "The gap in r²SCAN is typically 20 to 30% too narrow, by our tests."], "caution": "Some of these results are doubtful; see the notes after them.", "values": {"surface_energy_J_per_m2": null, "ionisation_energy_eV": null, "electron_affinity_eV": null}, "structure": {"cell": {"a": 6.745, "b": 8.947, "c": 7.383, "beta": 113.17}, "sites": [["Ca", "4e", 0, 0.3353, 0.25], ["Zr", "4a", 0, 0, 0], ["Si", "4e", 0, 0.6792, 0.25], ["O", "4e", 0, 0.0881, 0.25], ["O", "8f", 0.1081, 0.2147, 0.6318], ["O", "8f", 0.1734, 0.4343, 0.9072]], "relaxed_in": "r²SCAN", "starting_structure": "a calculated one from the Alexandria database", "slab": {"atoms": 64, "thickness_A": 20.4, "surface_cell": {"a": 5.6, "b": 7.38, "gamma": 103.7}}}, "ground_state": {"method": "r²SCAN", "program": "dft", "energy_above_hull_meV_per_atom": 21, "magnetic_order": "none"}, "notes_on_the_results": {"notes": ["More than 3.5 Å below the face, neighbouring atoms move 0.5 Å against each other as the slab relaxes, so it may no longer be a piece of this crystal. So its figures are unreliable, and none is given as a value."], "on_the_method": {"known_error": "None applies, since it gives no value."}}, "run_times": {"this_property": ["The learned potential PET-OMat, first guess at the structure, which DFT may not use (16 atoms): 6 s on 4 vCPUs (AMD EPYC).", "The learned potential PET-OMat, screening and relaxations of candidate slabs, 3 runs (at most 128 atoms): from 2.8 min (1 face) to 17 min (15 faces) on 16 vCPUs (AMD EPYC), summing to 24 min.", "r²SCAN relaxation in a fixed cell, 8 runs (cell with vacuum): from 23 s (48 atoms, 9 k-points, 7 steps) to 96 s (80 atoms, 9 k-points, 10 steps) on 16 vCPUs (Intel Xeon), summing to 6.5 min.", "r²SCAN single point, 11 runs (cell with vacuum): from 14 s (48 atoms, 6 k-points) to 73 s (80 atoms, 12 k-points) on 16 vCPUs (Intel Xeon), summing to 6.8 min.", "r²SCAN single point, 3 runs (16 atoms): from 13 s to 25 s (both of those: 60 k-points) on 4 vCPUs (Intel Xeon), summing to 53 s.", "r²SCAN single point with band energies, 4 runs (cell with vacuum): from 71 s (64 atoms, 12 k-points, bands at 29 k-points) to 2.8 min (80 atoms, 12 k-points, bands at 29 k-points) on 16 vCPUs (Intel Xeon), summing to 6.9 min.", "r²SCAN single point with band energies, 2 runs (16 atoms, bands at 1 k-point): 7 s (30 k-points) and 7 s (45 k-points) on 4 vCPUs (Intel Xeon).", "HSE06 single point with band energies (16 atoms, 30 k-points, bands at 2 k-points): 20 s on 16 vCPUs (Intel Xeon).", "HSE06 single point, 2 runs (cell with vacuum): 58 s (48 atoms, 6 k-points) and 95 s (64 atoms, 4 k-points) on 16 vCPUs (Intel Xeon).", "Together these used 13 vCPU-hours.", "These runs were for 4 cuts of its faces together."]}}